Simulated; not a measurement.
{"formula": "Ba3Cu6Ga5", "space_group": "Immm", "property": "relaxed structure and formation energy", "method": {"name": "r²SCAN", "program": "dft", "known_error": "On alloys and other crystals with few anions or none in our tests, it missed measured formation enthalpies by 0.05 eV per atom and volumes by 1.5% on average. Its competing phases and elements may have used any of our builds. Put on one zero, their energies agreed within 0.13 meV per atom in nine of ten, but about one magnetic run in fifty ended in another state."}, "notes": ["The hull is built from a list of measured and predicted phases of these elements, in the same method. Most of those were relaxed by a learned potential and then loosely by DFT, which in a few left the potential's cell as it was.", "In our tests the cohesive energies of 22 transition metals missed by 0.4 eV per atom on average, and a compound carries its elements' errors in proportion.", "The states at the Fermi level are averaged over about 0.1 eV.", "A label such as Ba1 counts that element's sites, in the structure's order.", "The formation energy is relative to bcc Ba, fcc Cu and α-Ga.", "Our list of phases has no other structure of this formula, so none was compared."], "values": {"formation_energy_eV_per_atom": -0.216, "energy_above_hull_meV_per_atom": 104, "cohesive_energy_eV_per_atom": 3.34, "band_gap_eV": 0.0, "states_at_fermi_level_per_eV_per_atom": 0.56, "unenhanced_sommerfeld_coefficient_mJ_per_K2_per_mol_of_atoms": 1.32, "density_g_per_cm3": 6.59, "volume_Å3_per_atom": 20.56, "magnetic_order": "none", "dimensions_of_bonding": 3, "is_polar": false, "nearest_neighbours_Å": {"Cu–Ga": 2.49, "Cu–Cu": 2.51, "Ba–Cu": 3.31, "Ba–Ba": 3.42}, "neighbours": {"Ba1": "4 Ba (2 at 3.42 and 2 at 4.20 Å), 4 Cu at 3.60 Å and 8 Ga at 3.73 Å", "Ba2": "6 Cu (2 at 3.31 and 4 at 3.36 Å), 8 Ga (4 at 3.36, 2 at 3.38 and 2 at 3.44 Å) and 1 Ba at 3.42 Å", "Cu1": "4 Cu at 2.51 Å, 4 Ga (2 at 2.54 and 2 at 2.82 Å) and 2 Ba at 3.31 Å", "Cu2": "4 Ga (2 at 2.49, 1 at 2.59 and 1 at 2.72 Å), 3 Cu (2 at 2.51 and 1 at 2.66 Å) and 3 Ba (2 at 3.36 and 1 at 3.60 Å)", "Ga1": "8 Cu (4 at 2.59 and 4 at 2.82 Å) and 4 Ba at 3.44 Å", "Ga2": "4 Cu (2 at 2.49, 1 at 2.54 and 1 at 2.72 Å), 2 Ga at 3.06 Å and 5 Ba (2 at 3.36, 1 at 3.38 and 2 at 3.73 Å)"}, "lowest_mixture_of_other_formulas": [{"formula": "BaGa2", "space_group": "P6/mmm", "share_of_atoms": 0.429, "formation_energy_eV_per_atom": -0.577, "structure_is_from": "the Materials Project"}, {"formula": "Cu", "share_of_atoms": 0.357}, {"formula": "BaCuGa", "space_group": "P2_13", "share_of_atoms": 0.214, "formation_energy_eV_per_atom": -0.341, "structure_is_from": "Alexandria"}], "energy_above_that_mixture_meV_per_atom": 104}, "structure": {"cell": {"a": 4.199, "b": 11.153, "c": 12.291}, "sites": [["Ba", "2a", 0, 0, 0], ["Ba", "4i", 0, 0, 0.2786], ["Cu", "4h", 0, 0.1689, 0.5], ["Cu", "8l", 0, 0.3004, 0.1081], ["Ga", "2d", 0.5, 0, 0.5], ["Ga", "8l", 0, 0.2974, 0.3295]], "relaxed_in": "r²SCAN", "before_relaxation": {"source": "a calculated one from the Alexandria database", "space_group": "Immm", "cell": {"a": 4.255, "b": 11.139, "c": 12.572}, "sites": [["Ba", "2a", 0, 0, 0], ["Ba", "4i", 0, 0, 0.2823], ["Cu", "4h", 0, 0.1702, 0.5], ["Cu", "8l", 0, 0.2969, 0.1078], ["Ga", "2d", 0.5, 0, 0.5], ["Ga", "8l", 0, 0.3018, 0.3309]]}}, "notes_on_the_results": {"notes": ["DFT reaches this structure both by itself and after a learned potential has taken the relaxation's first steps. No distortion of lower symmetry was looked for, except any that an order of spins or orbitals brings, so the crystal may be unstable against one.", "No lower state came from starting with parallel spins."]}, "run_times": {"relaxation_and_ground_state": ["The learned potential PET-MAD, first guess at the structure, which DFT may not use (14 atoms): 10 s on 4 vCPUs (AMD EPYC).", "r²SCAN single point, 3 runs (14 atoms): from 8 s (135 k-points, light settings) to 13 s (40 k-points, spin-polarised) on 4 vCPUs (AMD EPYC), summing to 34 s.", "r²SCAN single point, 3 runs (14 atoms): from 13 s (135 k-points, spin-polarised, light settings) to 26 s (288 k-points) on 16 vCPUs (Intel Xeon), summing to 52 s.", "r²SCAN relaxation, 3 runs (14 atoms): from 17 s (81 k-points, 4 steps) to 43 s (288 k-points, 6 steps) on 16 vCPUs (Intel Xeon), summing to 81 s.", "r²SCAN single point with band energies (14 atoms, 160 k-points, bands at 135 k-points): 25 s on 16 vCPUs (Intel Xeon).", "Together these used 45 vCPU-minutes."]}}